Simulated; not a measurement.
{"formula": "Ca2Cu4GaSn3", "space_group": "P-4m2", "property": "orbital make-up of the electronic states", "method": {"name": "r²SCAN, with Löwdin's projections of the states", "program": "our DFT code", "known_error": "In our tests on 61 crystals, our DFT code and VASP agreed within 0.05 eV on a centre and 1 point on a share nine times in ten, but another choice of orbitals often changes a share by 10 to 60% of itself, and typically moves a centre by 0.1 eV, or by 0.3 for an early metal's d and 0.7 for a metal's p."}, "notes": ["Our DFT code projects the states on free atoms' orbitals, made orthogonal by Löwdin's method, and our own script averages over energy, so counts and shares are approximate.", "A shell's centre is the mean energy of the middle 80% of its filled states, over all its element's atoms, and its marks are the means around their 10% and 90% points. Its count includes its share of the bonds, so a formally empty shell has one too.", "Energies are from the Fermi level, and states are counted down to −12 eV, or −17 for Ga 4s, Ga 4p, Sn 5s and Sn 5p. A shell may have gaps between its marks, so its centre is a mean and needn't be a level. Weight in a distant band can pull a mark far out, and the centre too.", "Densities of states are of both spins, and are converged to about 5%, except beside narrow peaks and in dips. Those at the Fermi level are averaged over about 0.1 eV, so beside a steep edge they take in its tail.", "The rest of the states lies in shells that aren't named, such as most elements' outer s, or in no orbital, as between the atoms. Most metals' empty p shells aren't projected on, so their neighbours' counts and shares take in part of that weight.", "The empty d shell of Ca is projected on for the shares, and not for the counts.", "The d shell of Ca is wide enough to take in part of the neighbours' states, so its weight at the Fermi level can be too high.", "These states are calculated without spin–orbit coupling, which would split Sn 5p."], "values": {"filled_shells": {"Cu 3d": {"electrons_per_atom": 9.7, "centre_eV": -3.3, "lower_mark_eV": -4.0, "upper_mark_eV": -2.5}, "Ga 4s": {"electrons_per_atom": 1.4, "centre_eV": -6.13, "lower_mark_eV": -9.5, "upper_mark_eV": -1.6}, "Ga 4p": {"electrons_per_atom": 2.6, "centre_eV": -3.0, "lower_mark_eV": -7.9, "upper_mark_eV": -0.5}, "Sn 5s": {"electrons_per_atom": 1.6, "centre_eV": -7.6, "lower_mark_eV": -9.5, "upper_mark_eV": -2.5}, "Sn 5p": {"electrons_per_atom": 3.5, "centre_eV": -2.73, "lower_mark_eV": -5.4, "upper_mark_eV": -0.5}}, "states_at_the_fermi_level_per_eV_per_atom": 0.37, "mean_states_per_eV_per_atom_in_ranges_from_the_fermi_level": {"−1.5 to 0 eV": 0.46, "−0.3 to 0 eV": 0.4, "0 to 0.3 eV": 0.36, "0 to 1.5 eV": 0.3}, "shares_at_the_fermi_level_percent": {"Sn 5p": 42, "Ca 3d": 18, "Cu 3d": 13, "Ga 4p": 11, "Sn 5s": 3, "Ga 4s": 2, "the rest": 10}, "states_at_the_fermi_level_per_eV_per_atom_of_its_element": {"Ca 3d": 0.33, "Cu 3d": 0.12, "Ga 4s": 0.092, "Ga 4p": 0.41, "Sn 5s": 0.042, "Sn 5p": 0.52}}, "structure": {"cell": {"a": 4.313, "c": 10.758}, "sites": [["Ca", "2g", 0, 0.5, 0.2477], ["Cu", "1a", 0, 0, 0], ["Cu", "1b", 0.5, 0.5, 0], ["Cu", "2g", 0, 0.5, 0.6308], ["Ga", "1c", 0.5, 0.5, 0.5], ["Sn", "1d", 0, 0, 0.5], ["Sn", "2g", 0, 0.5, 0.8675]], "relaxed_in": "r²SCAN", "starting_structure": "a calculated one from the Alexandria database"}, "ground_state": {"method": "r²SCAN", "program": "our DFT code", "energy_above_hull_meV_per_atom": 39, "magnetic_order": "none"}, "notes_on_the_results": {"notes": ["Within 1.5 eV of the Fermi level the density of states, per eV and atom and averaged over about 0.1 eV, is highest (0.51) at −1.25 eV. Within 1.5 eV of the Fermi level it is lowest (0.23) at +1.30 eV."]}, "run_times": {"this_property": ["Our DFT code, r²SCAN single point with density of states, 2 runs (10 atoms, 256 k-points, 1,350-point k-mesh for the density of states): 33 to 34 s each on 16 vCPUs (Intel Xeon).", "Of these, the runs added for the analysis of the shells (methods run: r²SCAN) used 8.8 vCPU-minutes.", "Of these, the runs added for the analysis of the Fermi level (methods run: r²SCAN) used 9.1 vCPU-minutes.", "A calculation may also rest on runs that weren't added for it."]}}